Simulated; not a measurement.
{"formula": "Mg7SBr12", "space_group": "R-3", "property": "band gap", "method": {"name": "HSE06, without phonons or spin–orbit coupling, but for the values that name the coupling", "program": "dft", "known_error": "In our tests on crystals other than halides to which it gave 4 to 6 eV, HSE06 missed 14 measured band gaps by 0.4 eV on average, nearly always too narrow, and 28 edges of absorption by as much, either way."}, "notes": ["HSE06's band edges were sought on its k-mesh, at points where the ground state's bands lie at or near their edges, and where its own levels pointed to a narrower gap. So a place that symmetry doesn't fix is usually taken from those bands, and is only rough.", "The change that spin–orbit coupling makes to the gap is from HSE06 made self-consistent with it.", "Coordinates of k are in the reciprocal axes of the conventional cell."], "structure": {"cell": {"a": 13.708, "c": 9.335}, "sites": [["Mg", "3a", 0, 0, 0], ["Mg", "18f", 0.0507, 0.1771, 0.3359], ["S", "3b", 0, 0, 0.5], ["Br", "18f", 0.028, 0.5863, 0.1617], ["Br", "18f", 0.0527, 0.1754, 0.8301]], "relaxed_in": "r²SCAN+rVV10", "starting_structure": "a calculated one from the Alexandria database"}, "values": {"band_gap_eV": 5.12, "gap_type": "indirect, but nearly direct", "valence_top_at": "near k = (0, 1, 0.2)", "conduction_bottom_at": "Γ", "least_direct_gap_eV": 5.14, "least_direct_gap_at": "Γ", "band_gap_with_spin_orbit_eV": 4.97, "gap_type_with_spin_orbit": "direct", "valence_top_with_spin_orbit_at": "Γ", "least_direct_gap_with_spin_orbit_eV": 4.97}, "ground_state": {"method": "r²SCAN+rVV10", "program": "dft", "energy_above_hull_meV_per_atom": 42, "band_gap_eV": 4.69, "magnetic_order": "none"}, "run_times": {"this_property": ["HSE06 single point with band energies, 2 runs (20 atoms): 30 s (2×2×2 k-mesh, bands at 2 k-points) and 44 s (3×3×3 k-mesh, bands at 5 k-points) on 16 vCPUs (Intel Xeon).", "r²SCAN+SOC single point with band energies (20 atoms, 3×3×3 k-mesh, with a search for the band edges over many further k-points): 16 s on 16 vCPUs (Intel Xeon).", "HSE06+SOC single point with band energies (20 atoms, 2×2×2 k-mesh, bands at 1 k-point): 51 s on 32 vCPUs (Intel Xeon).", "r²SCAN single point (20 atoms, 3×3×3 k-mesh): 21 s on 4 vCPUs (Intel Xeon).", "r²SCAN single point (20 atoms, 100 k-points): 9 s on 16 vCPUs (Intel Xeon).", "r²SCAN single point with band energies (20 atoms, 3×3×3 k-mesh, bands at 47 k-points): 13 s on 16 vCPUs (Intel Xeon).", "r²SCAN single point with band energies (20 atoms, 3×3×3 k-mesh, bands at 13 k-points): 13 s on 4 vCPUs (Intel Xeon).", "Together these used 59 vCPU-minutes."]}}